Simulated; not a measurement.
{"formula": "Co5CuGe3", "space_group": "P6_3/mcm", "property": "magnetocrystalline anisotropy and orbital moments", "method": {"name": "r²SCAN with spin–orbit coupling, in the projected form, by second variation, summed by tetrahedra, without the spins' canting", "program": "dft", "known_error": "On 20 ferromagnetic metals in our tests, given their measured structures and orders, it had the measured easy direction for 16 and the anisotropy constant within a factor of two for 10, but another order can reverse its sign. r²SCAN has no unique form for spins that can tilt. On 60 random magnets with small cells, in the DFT code but with smearing, older PAW data and coarser k-meshes, the spin–orbit part in its multicollinear form, which we trust less, differed from the projected form's by a median of 21%, and had the other sign for 6."}, "notes": ["The anisotropy is for 0 K, and includes the dipolar energy. We haven't tested the orbital moments against measurements.", "The remaining notes are on the crystal's structure and ground state.", "r²SCAN puts the magnetic metals Cr, Fe and Co too low in energy beside many of their compounds, so one that has been made can seem unstable, most of all where that element is among its competing phases.", "r²SCAN can give a metal moments that are too large, or that the real one lacks, and can choose the wrong order."], "caution": "The crystal's structure or ground state is in some doubt; see the notes after the results.", "structure": {"cell": {"a": 6.99, "c": 4.919}, "sites": [["Co", "4d", "1/3", "2/3", 0], ["Co", "6g", 0.3064, 0, 0.25], ["Cu", "2b", 0, 0, 0], ["Ge", "6g", 0.6386, 0, 0.25]], "relaxed_in": "r²SCAN", "starting_structure": "a calculated one from the Alexandria database"}, "values": {"anisotropy_constant_MJ_per_m3": 0.54, "anisotropy_energy_meV_per_magnetic_atom": 0.18, "easy_axis": "c", "direction_is_clear_of_the_k_point_error": true, "spin_magnetisation_T": 0.13, "orbital_moments_μB": {"spins along c": {"Co1": 0.058, "Co2": 0.022}, "spins along a": {"Co1": 0.049, "Co2": 0.03}}}, "ground_state": {"method": "r²SCAN", "program": "dft", "energy_above_hull_meV_per_atom": 88, "magnetic_order": "ferrimagnetic"}, "notes_on_the_results": {"notes": ["In the calculated order, spins are parallel out to 2.46 Å, and opposed in all of the Co1–Co1 pairs at 4.04 Å and in all at 4.73 Å. That leaves out the Co atoms with smaller moments. An element's sites are numbered as they come in the structure. The real crystal's pattern can be another.", "Spin–orbit coupling is added to the collinear state by second variation. In r²SCAN the spin moments within atomic spheres are Co1 1.52 and −1.60; Co2 0.45 μB. The magnetic atoms are taken to be those of Co1.", "The easy axis is c. Spins at right angles to it, along a, cost 0.176 meV per magnetic atom more, so K = 0.54 MJ/m³, to within about 0.03 from the k-points and how they are summed.", "In meV per magnetic atom, the energy along a less that along c is made of +0.131 from spin–orbit coupling in second variation with smearing, +0.016 from removing the smearing and +0.029 from the dipolar fields between the atoms (without a sample's shape). Half the change in each element's spin–orbit energy is Co +0.137, Cu −0.002, Ge −0.003. That splits what two elements cause together equally between them, and would add up to the first part if second order were exact.", "Orbital moments are means over a site's atoms, projected on orthogonalised (Löwdin) atomic orbitals, in second variation, and positive where parallel to the atom's spin.", "The anisotropy field 2|K|/M would be 10.5 T and the hardness 6.37, but no field, magnetic hardness or energy product is given as a value where μ₀M is under 0.2 T.", "The dipolar part is summed over the spin density of the run without spin–orbit coupling. It leaves out each atom's field on itself, taking an atom to be all the points that lie nearest to it. With touching spheres as the atoms, it would be +0.028 meV per magnetic atom, in place of +0.029.", "In its projected form, r²SCAN sees the spin density only along the direction that is being tested, so a tilt of the spins away from that direction has no exchange field. Symmetry lets the spins cant when they lie along some of these directions. The projected form leaves out the energy of that canting, which can exceed the whole anisotropy, and reverse its sign.", "The finest k-mesh has 1,728 points. The directions' energies are summed on it by tetrahedra, which have no smearing but converge more slowly with the k-mesh. The density, the spin and orbital moments and the elements' shares have a Gaussian smearing of 0.1 eV. The PAW data and the cutoff, of 561 eV, are the defaults of the DFT code.", "The remaining notes are on the crystal's structure and ground state.", "In its magnetic order, a distortion shifts atoms by up to 0.02 Å, which is averaged out in the structure that is given."]}, "run_times": {"this_property": ["r²SCAN single point (18 atoms, 216 k-points, spin-polarised): 54 s on 8 vCPUs (Intel Xeon).", "NumPy and SciPy, dipolar sum over the spin density: 10 s on 8 vCPUs (Intel Xeon).", "r²SCAN single point with force-theorem magnetic anisotropy, continued from the converged state (18 atoms, 216 k-points, 1,728-point k-mesh for the non-self-consistent bands, spin-polarised): 6.5 min on 8 vCPUs (Intel Xeon).", "Together these used 60 vCPU-minutes."]}}